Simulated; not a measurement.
{"formula": "Cs2HfF6", "space_group": "P-3m1", "property": "the electronic and static permittivities, Born charges and optical vibrations at Γ", "method": {"name": "the dielectric response, starting from the crystal as relaxed in r²SCANh", "program": "our DFT code", "run_in": "r²SCANh", "as_run": ["Our DFT code calculated the response to a field and the vibrations at Γ by perturbation theory in r²SCANh, for the relaxed crystal."], "by_quantity": ["birefringence: r²SCANh, of the electrons alone, at long wavelengths; in size", "refractive index: r²SCANh, of the electrons alone, at long wavelengths"], "in_general": "Perturbation theory gives the electronic permittivity and, except in most magnets, the Born charges. Where it can't take the ground state's functional, another stands in. Harmonic vibrations give the ions' part. Against measurements, r²SCAN's electronic permittivity was typically 5% off (HSE06's 2%), at worst 31% high or 66% low, and the top frequency 3%. Across 120 crystals, r²SCAN's static permittivity was typically 4% off below 20, and 21% above. Our DFT code gives the electrons' response and force constants. A repeat uses VASP. Our own scripts take slopes where runs give only forces or Berry phases, impose symmetry and sum rules, find the modes, and apply Gonze and Lee's formulas."}, "notes": ["Our DFT code calculated the response to a field and the vibrations at Γ by perturbation theory in r²SCANh, for the relaxed crystal."], "values": {"electronic_permittivity": 2.19, "static_permittivity": 7.3, "refractive_index": 1.481, "birefringence": 0.023, "lowest_optical_vibration_at_Γ_in_cm⁻¹": 56, "highest_vibration_at_Γ_without_the_longitudinal_shift_in_cm⁻¹": 587, "highest_vibration_at_Γ_with_the_longitudinal_shift_in_cm⁻¹": 587}, "structure": {"cell": {"a": 6.377, "c": 4.98}, "sites": [["Cs", "2d", "1/3", "2/3", 0.305], ["Hf", "1a", 0, 0, 0], ["F", "6i", 0.1513, 0.8487, 0.7785]], "relaxed_in": "r²SCANh", "starting_structure": "a measured one from the Crystallography Open Database"}, "notes_on_the_results": {"notes": ["Electronic permittivity ε∞, with the ions held: 2.22 in the plane of a and b and 2.15 along c, with a mean of 2.19. Well below the gap and above the vibrations, the mean gives a refractive index of 1.481, and the birefringence is 0.023, with the lower index for a field along c.", "Born charges in e, as means over directions: Cs +1.36, Hf +4.40, F −1.18 (principal values −1.86, −0.91 and −0.79).", "Static permittivity, with the ions free and the cell held: 7.18 in the plane of a and b and 7.49 along c, with a mean of 7.28. Of the 5.09 that the ions add to the mean, 2.21 comes from the vibration at 79 cm⁻¹ (kinetic energy 52% Cs, 25% Hf and 23% F), 1.08 from that at 66 cm⁻¹ (52% Cs, 29% Hf and 18% F) and 0.71 from that at 200 cm⁻¹ (72% F and 27% Hf). The polar vibrations' mean frequency, weighted by what each adds and taken over inverse squares, is 88 cm⁻¹.", "Optical vibrations at Γ, without the longitudinal shift, in cm⁻¹: 56, 66*, 67 (×2), 71, 76 (×2), 79* (×2), 137* (×2), 155, 163*, 200* (×2), 235 (×2), 246, 468*, 475* (×2), 482 (×2), 587. Those marked * are infrared-active. The lowest one's kinetic energy is 100% Cs, and the highest one's 100% F. With the field that a long polar wave brings, the polar vibrations reach 537 cm⁻¹ at most, so the highest frequency is still the 587 of one that isn't polar."]}, "run_times": {"this_calculation": ["Our DFT code, r²SCANh DFPT Γ-point phonons with their ground state (9 atoms, 60 k-points): 7.2 min on 16 vCPUs (AMD EPYC).", "Our DFT code, r²SCANh single point (9 atoms, 18 k-points): 17 s on 16 vCPUs (AMD EPYC).", "Our DFT code, r²SCANh DFPT permittivity and Born charges with their ground state (9 atoms, 18 k-points): 58 s on 16 vCPUs (Intel Xeon).", "Together these used 2.3 vCPU-hours."]}}